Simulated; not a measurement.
{"formula": "NaAc2NbO6", "space_group": "P2_1/c", "property": "electric field gradients and quadrupole couplings", "method": {"name": "r²SCAN", "program": "dft", "known_error": "In our tests on 74 crystals, 83 quadrupole couplings of various elements lay typically 10% from the measured ones, and within 25% four times in five, though small ones can be far off."}, "notes": ["The gradients are for atoms at rest. Vzz is the tensor's principal value of largest size. A coupling is the size of eQVzz/h, for the isotope's tabulated quadrupole moment Q (Stone, IAEA, INDC(NDS)-0833, 2021). A site's number counts its element's sites in the structure's order.", "We haven't compared a gradient at Ac with measurement, so the known error doesn't cover it.", "The values leave out spin–orbit coupling.", "The remaining notes are on the crystal's structure and ground state.", "In a wide-gap oxide of Ti, V, Nb, Ta, Mo or W, the gap in r²SCAN is typically 0 to 15% below the measured edge of absorption, by our tests."], "caution": "Some of these results are doubtful; see the notes after them.", "values": {"sites": {"Na": {"Vzz_1e21_V_per_m2": -0.3, "asymmetry": 0.71, "Vzz_axis": "towards a neighbouring O", "isotope": "23Na", "quadrupole_coupling_size_MHz": 0.753, "highest_NQR_line_MHz": 0.407}, "Ac": {"Vzz_1e21_V_per_m2": -24.5, "asymmetry": 0.14}, "Nb": {"Vzz_1e21_V_per_m2": 1.87, "asymmetry": 0.67, "isotope": "93Nb", "quadrupole_coupling_size_MHz": 14.5, "highest_NQR_line_MHz": 2.32}, "O1": {"Vzz_1e21_V_per_m2": 1.99, "asymmetry": 0.33, "isotope": "17O", "quadrupole_coupling_size_MHz": 1.23, "highest_NQR_line_MHz": 0.362}, "O2": {"Vzz_1e21_V_per_m2": 1.78, "asymmetry": 0.36, "isotope": "17O", "quadrupole_coupling_size_MHz": 1.1, "highest_NQR_line_MHz": 0.322}, "O3": {"Vzz_1e21_V_per_m2": -0.75, "asymmetry": 0.81, "isotope": "17O", "quadrupole_coupling_size_MHz": 0.465, "highest_NQR_line_MHz": 0.127}}}, "structure": {"cell": {"a": 5.828, "b": 6.034, "c": 10.093, "beta": 124.96}, "sites": [["Na", "2a", 0, 0, 0], ["Ac", "4e", 0.2369, 0.0527, 0.7478], ["Nb", "2d", 0.5, 0, 0.5], ["O", "4e", 0.1761, 0.18, 0.4549], ["O", "4e", 0.2672, 0.7253, 0.4437], ["O", "4e", 0.3671, 0.0379, 0.2702]], "relaxed_in": "r²SCAN", "starting_structure": "a guess, made by putting other elements into another crystal's structure, and relaxing or resizing it with learned potentials"}, "ground_state": {"method": "r²SCAN", "program": "dft", "energy_above_hull_meV_per_atom": 0, "magnetic_order": "none"}, "notes_on_the_results": {"notes": ["Where the asymmetry is near 1, Vzz's sign and axis say little."]}, "run_times": {"this_property": ["r²SCAN single point with electric field gradients (20 atoms, 140 k-points): 7 s on 16 vCPUs (AMD EPYC)."]}}